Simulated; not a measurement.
{"formula": "Rb2BaBi2O7", "space_group": "I4/mmm", "property": "optical response and colour of a metal", "method": {"name": "r²SCAN", "program": "dft", "known_error": "In our tests on 21 metals, its reflectance near 633 nm missed the measured one by 4 percentage points in the median, but by 19 to 28 in copper, TiN and AuAl₂, and in an earlier test by 38 in VN."}, "notes": ["The spectrum is that of independent particles, without local fields or spin–orbit coupling. The free electrons' damping isn't calculated, but taken as 0.1 eV. The transitions between bands are smeared by 0.1 eV, and their lifetimes, which would smooth peaks and dips, are left out.", "A reflectance is a flat surface's at normal incidence, and the colour is that of its mirror reflection in daylight. They and ε are means over polarisations. The film is free-standing and has that mean ε, and the sunlight is AM1.5G. The sphere is far smaller than the wavelength, and a value for a range is a mean over photon energy."], "caution": "Some of these results are doubtful; see the notes after them.", "structure": {"cell": {"a": 4.247, "c": 22.662}, "sites": [["Rb", "4e", 0, 0, 0.1918], ["Ba", "2a", 0, 0, 0], ["Bi", "4e", 0, 0, 0.4042], ["O", "2b", 0, 0, 0.5], ["O", "4e", 0, 0, 0.3159], ["O", "8g", 0, 0.5, 0.0845]], "relaxed_in": "r²SCAN", "starting_structure": "a calculated one from the Alexandria database"}, "values": {"unscreened_plasma_energy_of_free_electrons_eV": null, "polarisation_of_plasmon_and_onset": "none, as they are those of the mean ε", "lowest_plasmon_eV": null, "interband_onset_eV": null, "reflectance_percent": {"450 nm": 15, "550 nm": 14, "633 nm": 14, "650 nm": 13}, "permittivity_at_633_nm": {"ε1": 4.6, "ε2": 1.1}, "interband_ε2": {"0.5 eV": 3.1, "0.75 eV": 4.0, "1 eV": 3.0, "1.25 eV": 2.0, "1.5 eV": 1.4, "2 eV": 1.2, "3 eV": 1.6, "5 eV": 2.1}, "colour_CIELAB": {"L*": 44, "a*": 4, "b*": -2, "C*": 4}, "sunlight_absorbed_by_an_opaque_piece_percent": 85, "daylight_through_a_10_nm_film_percent": 83, "width_of_hyperbolic_range_eV": 0.0, "absorption_of_a_small_sphere_in_water_um2_per_um3": {"400 to 700 nm": 5.4, "700 to 1350 nm": 4.8}, "mean_interband_ε2_from_800_to_2500_nm": 2.7}, "ground_state": {"method": "r²SCAN", "program": "dft", "energy_above_hull_meV_per_atom": 1, "magnetic_order": "none"}, "notes_on_the_results": {"notes": ["In this method it is a semimetal, whose few free carriers depend on how the Fermi level is smeared. Their plasma energy comes out about 0.8 eV (0.9 across c and 0.2 along c), which is too rough to count as a value, and the plasmon gets none either.", "Up to 8 eV, the mean ε₂ of the transitions between bands has local peaks of 4.0 at 0.8 eV, 2.0 at 2.2 eV, 4.5 at 4.1 eV and 3.2 at 5.6 eV. It is already over 1 at 0.3 eV, the lowest energy that is looked at, so no onset is given.", "At 633 nm, depending on the polarisation, it reflects 12% across c and 19% along c, a contrast of 7 points.", "Between 0.5 and 5 eV, a small sphere of it in water absorbs with its most prominent peak at 4.32 eV, where its cross-section for each volume is 31 μm² per μm³ and ε is 2.4 + 3.1i for the polarisation that absorbs most. The sphere's plasmon needs ε₁ near −3.5 and a small ε₂.", "The remaining notes are on the crystal's structure and ground state.", "The ground state's bands, in r²SCAN, touch or overlap only slightly, and that functional can close a real gap."]}, "run_times": {"this_property": ["r²SCAN single point with independent-particle optics (12 atoms, 288 k-points, 117 bands, k·p interpolation between the k-points): 3.4 min on 4 vCPUs (Intel Xeon)."]}}